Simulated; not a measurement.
{"title": "SiH₂CH₃* + H* → SiH₂* + CH₄(g), at two bonded surface atoms (Si–SiH₂CH₃ and Si–H) on otherwise H-covered Si(110)", "sort": "elimination from an adsorbed fragment", "process": "epitaxy on Si from the vapour, or its doping, pretreatment or contamination", "equation": "SiH₂CH₃* + H* → SiH₂* + CH₄(g)", "surface": "H-covered Si(110): unreconstructed. Each dangling bond bears H, except at the reacting site. The site is two bonded surface atoms (Si and Si), of which the first bears SiH₂CH₃ and the second H. In the equation, * marks a group on the surface.", "series": [{"series": "elimination from an adsorbed fragment, as the reaction changes (crystal: Si; face: (110); cover of the other sites: H; site: two bonded surface atoms)", "what_changes": "the reaction", "here": "SiH₂CH₃* + H* → SiH₂* + CH₄(g), at two bonded surface atoms (Si–SiH₂CH₃ and Si–H)"}, {"series": "elimination from an adsorbed fragment, as the face changes (reaction: SiH₂CH₃* + H* → SiH₂* + CH₄(g); crystal: Si; cover of the other sites: H)", "what_changes": "the face", "here": "(110), at two bonded surface atoms (Si–SiH₂CH₃ and Si–H)"}, {"series": "elimination from an adsorbed fragment, as the crystal changes (reaction: SiH₂CH₃* + H* → SiH₂* + CH₄(g); face: (110); cover of the other sites: H; site: two bonded surface atoms)", "what_changes": "the crystal", "here": "Si, at two bonded surface atoms (Si–SiH₂CH₃ and Si–H)"}, {"series": "elimination from an adsorbed fragment, as the site's atoms change (reaction: SiH₂CH₃* + H* → SiH₂* + CH₄(g); crystal: Si; face: (110); cover of the other sites: H; site: two bonded surface atoms)", "what_changes": "the site's atoms", "here": "at two bonded surface atoms (Si–SiH₂CH₃ and Si–H)"}], "method": {"slab": "The slab has 5 atomic layers, and was built at the bulk's r²SCAN+rVV10 lattice constants. Its lowest layer is held, as is the underside's ending of H. The top's reconstruction and cover were chosen, and weren't tested against others. For this record DFT relaxed all but the 24 held atoms of the slab's 90 (Si₆₁CH₂₈), in a periodic cell of 11.53 by 10.87 Å at 90° (1.25 nm²) that is 27.5 Å high. Any DFT that went into making the slab beforehand, as for its lattice constants, was done in our DFT code, another plane-wave PAW code.", "dft": "Plane-wave PAW DFT in VASP 6.6.1, with a cutoff of 500 eV, a 2×2 mesh of k-points shifted from Γ by 0.5 and 0.5 of a step, Gaussian smearing of 0.02 eV and a dipole correction. Each gas is one molecule in a box, at the same cutoff. The PAW datasets are VASP's C_GW_new, H_GW and Si, whose projectors are applied in real space on slabs. Structures were converged on r²SCAN+rVV10's own forces, to 0.03 eV/Å unless a doubt says otherwise, by our optimiser, in which a learned potential only chooses the next point. Each energy is then a single point from a fresh start, with its total moment held at a whole number. Where a closed shell on a slab had orbitals that polarise easily, or a narrow gap, a start with opposed moments was tried too, and a triplet if that won, if the gap was narrow or, in r²SCAN+rVV10, if one atom had filled and empty levels close together. A molecule with a small gap was tried at other total moments. Other methods began from r²SCAN+rVV10's moments, and on a slab kept an open shell's total. The lowest state is given, and that search can miss a lower one. The values in HSE06-D3(BJ), rev-vdW-DF2 and RPBE are such single points on r²SCAN+rVV10's structures, and not those methods' own minima or saddles. RPBE has no dispersion term, so can put a state that dispersion binds, as it does a large adsorbed molecule, far too high. Short launches in RPBE start each run, seed its spins, and print the charges of r²SCAN+rVV10's orbitals, which they then hold still. Their energies and forces, of which VASP can warn, aren't used.", "search": "Paths were searched with the potential PET-MAD (PET-MAD-S 1.6, learned from r²SCAN without spin), with D3(BJ) added. From 2 choices of reacting atoms it relaxed 95 poses with the bonds half made, tried to climb from 2 of them to saddles, and drove the bonds from 10 other starts, and found 6 paths, repeats included. The choices were of these sorts: the group's CH₃ leaves with the other site's H; the group's CH₃ leaves with the other site's H, and its Si atom bonds to that site. One of the lowest paths was then tried in DFT. Each saddle has a negative curvature in DFT, and was followed down on both sides. A lower path, or another reaction altogether, may exist.", "clusters": "A value “on a cluster” is the slab's in HSE06-D3(BJ), plus the named method's less HSE06-D3(BJ)'s on CH18Si6, which is cut from each structure around the reacting atoms, with H on its 10 cut bonds. A gas is its own cluster. Those runs are PySCF's, all-electron and scalar-relativistic (X2C), with density fitting and no counterpoise correction. The functionals are in x2c-TZVPPall with added diffuse functions, and the VV10 and rVV10 terms are evaluated on densities that were converged without them. CCSD(T) is on restricted Hartree–Fock orbitals in x2c-TZVPPall, with a frozen core, and without the empty natural orbitals that MP2 and HSE06 hardly fill. MP2 adds those orbitals and the step to x2c-QZVPPall with diffuse functions, without extrapolating. Whatever the cluster leaves out, such as most of a molecule's binding by dispersion, stays the hybrid's. As a test of the cut, the change from r²SCAN+rVV10 to HSE06-D3(BJ) in the barrier differs by 0.06 eV between cluster and slab, or 2% of that value. In six other cases, ωB97M-V's values on a cluster lay a mean 0.07 eV (6%) from its values on the whole slab in our DFT code, mostly binding more, and 0.19 eV (25%) for one adsorption.", "zero_point_terms": "They are harmonic, from the vibrations of 15 atoms at and around the reacting bonds, with all the others held. Each is for r²SCAN+rVV10's own states, and needn't suit a method whose value is between others. DFT's are from central differences of 0.03 Å, which soften the turning of an X–H, so that a free H₂'s or HF's reads up to about 200i cm⁻¹. "}, "known_errors": ["This sort of step hasn't been checked against measurements. Where 17 of our saddles' energies from the gas were set against experiments, mostly for small molecules on silicon and metals, r²SCAN+rVV10 was off by 0.38 eV on average (70% of their mean size), and too low in 16. On the same structures the error was 0.30 eV (55%) in rev-vdW-DF2, 0.28 eV (51%) in RPBE. These checks, and any counts of repeated searches, are from calculations in our DFT code, another code. On our DFT code's structures for 81 cases, VASP's barriers and energies differed from that code's by a mean 0.016 eV in r²SCAN+rVV10 (1.4% of their mean size), by 0.009 eV or less in HSE06-D3(BJ) and RPBE (under 1%), and by 0.031 eV in rev-vdW-DF2 (3%). In the 38 quickest of 64 cases that were repeated whole, r²SCAN+rVV10's values differed by a median 0.013 eV (1%). But three of those searches ended with another path or site, and had values up to fourfold, or 1.5 eV, apart.", "In 94 random steps of this kind, a second search with two to four times the tries found a path more than 0.1 eV lower, or one with no barrier, in 6, where barriers averaged 1.0 eV. Six slower ones hadn't ended, and neither search can find a mechanism that wasn't among its routes.", "In our DFT code, a finer k-mesh moved barriers and reaction energies by under 0.01 eV on average (under 1%), and by 0.17 eV at most.", "Energies are electronic ones, extrapolated to no smearing, with no zero-point, thermal or entropy terms and no spin–orbit coupling. They hold for this slab and coverage, and the slab's size wasn't varied for this case."], "doubts": ["Some of these results are doubtful; see the notes after them."], "reacting_bonds": {"site_and_mechanism": "the group's CH₃ leaves with the other site's H", "bonds_to_form": ["C85–H83"], "bonds_to_break": ["Si84–C85", "Si2–H83"]}, "outcome": "One saddle was found on the path.", "values": [{"quantity": "barrier", "definition": "The energy of the saddle less that of the surface before the step.", "eV": {"r²SCAN+rVV10": 2.87, "CCSD(T) on a cluster": 3.11, "HSE06-D3(BJ)": 2.81, "rev-vdW-DF2": 2.68, "RPBE": 2.74, "ωB97M-V on a cluster": 3.01}, "agreement": "The slab's 3 methods with dispersion span 0.19 eV, or 7% of r²SCAN+rVV10's value.", "zero_point_term_to_add_eV": {"r²SCAN+rVV10": -0.08}}, {"quantity": "reverse barrier", "definition": "The energy of the saddle less that of the path's end.", "eV": {"r²SCAN+rVV10": 0.67, "CCSD(T) on a cluster": 0.58, "HSE06-D3(BJ)": 0.59, "rev-vdW-DF2": 0.76, "RPBE": 0.84, "ωB97M-V on a cluster": 0.54}, "agreement": "The slab's 3 methods with dispersion span 0.17 eV, or 25% of r²SCAN+rVV10's value.", "zero_point_term_to_add_eV": {"r²SCAN+rVV10": -0.04}}, {"quantity": "reaction energy", "definition": "The energy of the products apart less that of the surface before the step. It's negative where the step releases energy. The surface after was relaxed from this path's end, and may not be in its lowest form.", "eV": {"r²SCAN+rVV10": 2.34, "CCSD(T) on a cluster": 2.67, "HSE06-D3(BJ)": 2.36, "rev-vdW-DF2": 2.05, "RPBE": 1.83, "ωB97M-V on a cluster": 2.61}, "agreement": "The slab's 3 methods with dispersion agree on the sign, and span 0.31 eV, or 13% of r²SCAN+rVV10's value. RPBE, without dispersion, has the same sign as r²SCAN+rVV10.", "zero_point_term_to_add_eV": {"r²SCAN+rVV10": -0.06}}, {"quantity": "reaction energy to the lowest product found", "definition": "The same equation's energy, to the lowest product of a separate search over sites and conformers, which a learned potential proposed and DFT relaxed. No path to that product was calculated. This case's series take this value. Its route or site, before it relaxed: the group's CH₃ leaves with the other site's H, and its Si atom bonds to that site. In it Si2 is bonded to Si14, Si84, Si5 and Si4; Si84 is bonded to H90, H89, Si5 and Si2.", "eV": {"r²SCAN+rVV10": 1.43, "HSE06-D3(BJ)": 1.49, "rev-vdW-DF2": 1.38, "RPBE": 1.02}, "agreement": "The slab's 3 methods with dispersion agree on the sign, and span 0.11 eV, or 8% of r²SCAN+rVV10's value. RPBE, without dispersion, has the same sign as r²SCAN+rVV10."}, {"quantity": "reaction energy before anything leaves", "definition": "The energy of the path's end less that of the surface before the step.", "eV": {"r²SCAN+rVV10": 2.2, "CCSD(T) on a cluster": 2.53, "HSE06-D3(BJ)": 2.22, "rev-vdW-DF2": 1.92, "RPBE": 1.9, "ωB97M-V on a cluster": 2.47}, "agreement": "The slab's 3 methods with dispersion agree on the sign, and span 0.30 eV, or 14% of r²SCAN+rVV10's value. RPBE, without dispersion, has the same sign as r²SCAN+rVV10.", "zero_point_term_to_add_eV": {"r²SCAN+rVV10": -0.04}}, {"quantity": "desorption energy of what leaves", "definition": "The energy of the products apart less that of the path's end. It includes the surface's relaxation afterwards, and no barrier to it was searched for.", "eV": {"r²SCAN+rVV10": 0.14, "CCSD(T) on a cluster": 0.14, "HSE06-D3(BJ)": 0.14, "rev-vdW-DF2": 0.13, "RPBE": -0.07, "ωB97M-V on a cluster": 0.14}, "agreement": "The slab's 3 methods with dispersion agree on the sign, and span 0.01 eV, or 7% of r²SCAN+rVV10's value. RPBE, without dispersion, has the opposite sign to r²SCAN+rVV10.", "zero_point_term_to_add_eV": {"r²SCAN+rVV10": -0.02}}], "rate_constants": {"about": "log₁₀ of rates in s⁻¹ over one saddle at one site, by harmonic transition-state theory. Each takes its method's energies, and r²SCAN+rVV10's quantum vibrations of the atoms that the zero-point terms cover, with those under 50 cm⁻¹ raised to that. The spread is that of the methods with dispersion. It isn't the whole error, since tunnelling, other paths, anharmonic motion and the other atoms' entropy are left out. None is given where a barrier is too low for the theory, or from a molecule that the method binds by under 3kT. They haven't been checked against measurements, and aren't rates of growth or etching.", "tables": [{"of": "From the surface before the step over the saddle.", "rates": [{"celsius": 400, "log10_per_second": {"r²SCAN+rVV10": -7.5, "CCSD(T) on a cluster": -9.2, "HSE06-D3(BJ)": -7.0, "rev-vdW-DF2": -6.0, "RPBE": -6.5, "ωB97M-V on a cluster": -8.5}, "spread_in_decades": 3.2}, {"celsius": 600, "log10_per_second": {"r²SCAN+rVV10": -2.6, "CCSD(T) on a cluster": -4.0, "HSE06-D3(BJ)": -2.2, "rev-vdW-DF2": -1.5, "RPBE": -1.9, "ωB97M-V on a cluster": -3.4}, "spread_in_decades": 2.5}, {"celsius": 800, "log10_per_second": {"r²SCAN+rVV10": 0.4, "CCSD(T) on a cluster": -0.7, "HSE06-D3(BJ)": 0.7, "rev-vdW-DF2": 1.3, "RPBE": 1.1, "ωB97M-V on a cluster": -0.2}, "spread_in_decades": 2.0}, {"celsius": 1000, "log10_per_second": {"r²SCAN+rVV10": 2.5, "CCSD(T) on a cluster": 1.6, "HSE06-D3(BJ)": 2.8, "rev-vdW-DF2": 3.3, "RPBE": 3.1, "ωB97M-V on a cluster": 2.0}, "spread_in_decades": 1.7}]}]}, "notes": ["HSE06-D3(BJ)'s exact exchange is on VASP's coarser grid (PRECFOCK = Fast). "], "states": {"about": "All of these are r²SCAN+rVV10's, unless a key names another method. An atom's number is its place in the cell, and a bonded neighbour is any atom within about 1.3 times the sum of the covalent radii, which at a saddle can be a mere contact. Energies count from the surface before the step, with any arriving gas far away. An imaginary wavenumber is from DFT's curvature along a direction that the optimiser's model gave, so its size is roughly a lower limit. Stiff vibrations are the harmonic ones above 1300 cm⁻¹, of the atoms around the reacting bonds alone. A slab's gap and edges are those of the whole thin slab at its k-points, surface states and underside included, so they aren't the material's own. Those points omit Γ, so they can overstate even the slab's gap, and serve only to compare states. Where a molecule has no bound empty level, its LUMO is a state of its box. The dipole is the whole cell's, and is positive where its positive end is on top. Bader's charges are left out where their basins were doubtful, and on a slab with covalent bonds between like atoms, where their signs can mislead. Hirshfeld's are on another scale, and are usually several times smaller. ", "in_order": [{"state": "the surface before the step", "is": "a minimum", "energy_eV": 0.0, "lengths_Å": {"C85–H83": 3.92, "Si84–C85": 1.87, "Si2–H83": 1.5}, "bonded_neighbours_Å": {"Si2": "H83 1.50, Si14 2.34, Si5 2.35, Si4 2.35", "H83": "Si2 1.50", "Si84": "H89 1.48, H90 1.49, C85 1.87, Si5 2.36", "C85": "H88 1.09, H87 1.09, H86 1.09, Si84 1.87"}, "hirshfeld_charges_e": {"Si2": 0.06, "H83": -0.07, "Si84": 0.24, "C85": -0.2}, "gap_eV": {"r²SCAN+rVV10": 2.05, "HSE06-D3(BJ)": 2.49}, "band_edges_from_the_vacuum_eV": {"r²SCAN+rVV10": {"highest_filled": -5.13, "lowest_empty": -3.07}, "HSE06-D3(BJ)": {"highest_filled": -5.38, "lowest_empty": -2.89}}, "dipole_e_Å": 0.12}, {"state": "the path's start", "is": "a minimum", "energy_eV": 0.0, "lengths_Å": {"C85–H83": 3.21, "Si84–C85": 1.87, "Si2–H83": 1.5}}, {"state": "the saddle", "is": "a saddle", "energy_eV": 2.87, "lengths_Å": {"C85–H83": 1.22, "Si84–C85": 2.19, "Si2–H83": 2.14}, "angles_deg": {"Si84–C85–H83": 69, "Si2–H83–C85": 173}, "imaginary_wavenumber_per_cm": 369, "bonded_neighbours_Å": {"Si2": "Si5 2.35, Si14 2.35, Si4 2.36", "H83": "C85 1.22", "Si84": "H90 1.48, H89 1.49, C85 2.19, Si5 2.32", "C85": "H88 1.09, H87 1.09, H86 1.11, H83 1.22, Si84 2.19"}, "hirshfeld_charges_e": {"Si2": -0.09, "H83": 0.03, "Si84": 0.3, "C85": -0.13}, "gap_eV": {"r²SCAN+rVV10": 1.81, "HSE06-D3(BJ)": 2.22}, "dipole_e_Å": 0.6}, {"state": "the path's end", "is": "a minimum", "energy_eV": 2.2, "lengths_Å": {"C85–H83": 1.09, "Si84–C85": 3.48, "Si2–H83": 3.31}, "bonded_neighbours_Å": {"Si2": "Si4 2.36, Si14 2.39, Si5 2.41", "H83": "C85 1.09", "Si84": "H90 1.48, H89 1.48, H79 1.65, Si5 2.35", "C85": "H87 1.09, H86 1.09, H83 1.09, H88 1.09"}, "hirshfeld_charges_e": {"Si2": -0.08, "H83": 0.03, "Si84": 0.26, "C85": -0.17}, "gap_eV": {"r²SCAN+rVV10": 0.66, "HSE06-D3(BJ)": 1.01}, "dipole_e_Å": 0.1, "other_bonds_since_the_reactants": "H79–Si84 formed"}, {"state": "the surface after the step", "is": "a minimum", "stiff_vibrations_per_cm": [1443, 2117, 2200, 2222], "bonded_neighbours_Å": {"Si2": "Si4 2.36, Si14 2.40, Si5 2.41", "Si84": "H90 1.48, H89 1.49, H79 1.64, Si5 2.35"}, "hirshfeld_charges_e": {"Si2": -0.1, "Si84": 0.25}, "gap_eV": {"r²SCAN+rVV10": 0.61, "HSE06-D3(BJ)": 0.98}, "band_edges_from_the_vacuum_eV": {"r²SCAN+rVV10": {"highest_filled": -4.73, "lowest_empty": -4.11}, "HSE06-D3(BJ)": {"highest_filled": -4.89, "lowest_empty": -3.91}}, "dipole_e_Å": 0.05, "other_bonds_since_the_reactants": "H79–Si84 formed, and Si9–H79 parted"}, {"state": "the leaving gas", "is": "a molecule of CH₄", "lengths_Å": {"C85–H83": 1.09}, "bonded_neighbours_Å": {"H83": "C85 1.09", "C85": "H87 1.09, H86 1.09, H83 1.09, H88 1.09"}, "hirshfeld_charges_e": {"H83": 0.04, "C85": -0.16}, "homo_lumo_gap_eV": {"r²SCAN+rVV10": 9.67, "HSE06-D3(BJ)": 10.15}}]}, "structures": {"about": "Positions in Å of the reacting groups and the atoms that hold them, with the vacuum along +z. The slab is periodic in its plane, so two bonded atoms may be printed a cell apart. The minima and saddles are r²SCAN+rVV10's.", "the path's start": "Si2 3.85 1.36 14.86; Si4 1.92 2.70 14.86; Si5 5.77 2.72 14.92; Si14 3.84 0.00 12.95; H79 7.73 5.93 16.08; H83 3.84 0.48 16.06; Si84 5.89 3.63 17.10; C85 4.83 2.61 18.24; H86 4.93 2.96 19.28; H87 3.77 2.67 17.97; H88 5.12 1.55 18.21; H89 7.32 3.54 17.52; H90 5.50 5.06 17.18", "the saddle": "Si2 3.83 1.19 15.06; Si4 2.00 2.66 14.86; Si5 5.68 2.59 14.71; Si14 3.84 0.02 13.02; H79 7.67 5.93 16.07; H83 4.75 1.50 16.97; Si84 5.64 3.39 16.89; C85 5.33 1.55 18.03; H86 5.75 2.34 18.70; H87 4.47 1.20 18.61; H88 6.10 0.79 17.92; H89 6.84 3.90 17.61; H90 4.45 4.08 17.44", "the path's end": "Si2 3.90 1.24 15.22; Si4 2.04 2.67 14.89; Si5 5.76 2.73 14.86; Si14 3.86 0.13 13.10; H79 7.29 5.49 15.80; H83 4.10 2.73 18.17; Si84 6.44 4.27 16.51; C85 4.82 2.25 18.84; H86 5.26 2.99 19.51; H87 4.30 1.49 19.42; H88 5.60 1.76 18.25; H89 7.49 3.80 17.44; H90 5.46 5.09 17.26"}, "notes_on_the_results": {"doubts": ["On this path the group's Si atom doesn't bond to the site that has lost its H. So the path's reaction energy, and any reverse barrier, are those of a form that lies well above the lowest product.", "By the surface after the step, Si9–H79 parted too. The equation doesn't show that, and the energies include it."]}, "run_times": ["relaxations with the learned potential PET-MAD and D3(BJ) (90 atoms): 30 s on 8 vCPUs (AMD EPYC).", "search for the step's paths with the learned potential PET-MAD and D3(BJ) (90 atoms): 2,633 s on 16 vCPUs (AMD EPYC).", "search for the lowest product with the learned potential PET-MAD and D3(BJ) (90 atoms): 169 s on 16 vCPUs (AMD EPYC).", "single points of a molecule or a capped cluster in HSE06-D3(BJ), ωB97M-V, r²SCAN+rVV10, in a triple-zeta basis, in PySCF, 5 runs (5 to 25 atoms): 13 to 356 s each on 8 vCPUs (AMD EPYC).", "CCSD(T) of a molecule or a capped cluster in a triple-zeta basis, with MP2 in a quadruple-zeta one, in PySCF, 3 runs (25 atoms): 544 to 796 s each on 16 vCPUs (AMD EPYC).", "CCSD(T) of a molecule or a capped cluster in a triple-zeta basis, with MP2 in a quadruple-zeta one, in PySCF, 2 runs (5 to 20 atoms): 12 to 470 s each on 8 vCPUs (AMD EPYC)."]}